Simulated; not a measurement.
{"formula": "KPO2NH", "space_group": "R-3", "property": "Bader charges", "method": {"name": "r²SCAN, with Bader's analysis of the density", "program": "our DFT code", "known_error": "In our tests on over 100 crystals, our DFT code's and VASP's mean charges of an element differed by 0.01 e in the median, and by about 0.3 e at most, in perchlorates, where our DFT code's match a calculation with all the electrons."}, "notes": ["A Bader charge is not an oxidation state: in a salt it's usually smaller, and in an alloy it also counts how the atoms share the space.", "Our own script averages the atoms' charges, and gives any maximum of the density on a bond between two like atoms of a non-metal or metalloid to those atoms.", "The remaining notes are on the crystal's structure and ground state.", "The gap in r²SCAN is typically 20 to 30% too narrow, by our tests."], "values": {"mean_charges_e": {"K": 0.88, "P": 3.74, "O": -1.56, "N": -1.96, "H": 0.47}, "mean_basin_volumes_Å3": {"K": 19.5, "P": 3.3, "O": 18.4, "N": 15.7, "H": 2.5}}, "structure": {"cell": {"a": 12.641, "c": 10.174}, "sites": [["K", "18f", 0.0376, 0.2636, 0.0902], ["P", "18f", 0.0229, 0.1472, 0.6976], ["O", "18f", 0.029, 0.1749, 0.8411], ["O", "18f", 0.0392, 0.2437, 0.6], ["N", "18f", 0.0211, 0.1332, 0.3379], ["H", "18f", 0.0284, 0.1696, 0.43]], "relaxed_in": "r²SCAN", "starting_structure": "a calculated one from the Materials Project"}, "ground_state": {"method": "r²SCAN", "program": "our DFT code", "energy_above_hull_meV_per_atom": 0, "magnetic_order": "none"}, "run_times": {"this_property": ["Our DFT code, r²SCAN single point with Bader charges (36 atoms, 100 k-points): 20 s on 16 vCPUs (AMD EPYC)."]}}